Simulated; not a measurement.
{"material": "amorphous SiO₂/largely crystalline HfO₂ with an oxide layer of 50% B and 50% Zr", "family": "dipole layers between amorphous silica and largely crystalline hafnia", "design": {"dopant": "B", "codopant": "Zr", "share": 50}, "added_cations_1e14_per_cm2": {"B": 3.63, "Zr": 3.63}, "method": "Learned potentials made this structure. NEP89 quenched the two films, and PET-MAD relaxed them, and then, with every mass set to 25 u, melted the middle of the stack at 5000 K, held it at 3200 K for 4.5 ps, cooled it to 1400 K in 9 ps and then to 100 K, and relaxed it. r²SCAN at 500 eV (PAW, Γ point, dipole correction) then relaxed it for up to 12 steps, towards 0.12 eV/Å. Atoms tagged 0 stayed where the potentials put them, and those tagged 2 moved as one body. The undoped stacks' and crystalline oxides' values were calculated beforehand in the DFT code, with the same PAW files. A threshold shift is the vacuum step of a blank, which is the same stack with a layer of HfO₂, less this stack's.", "check_against_measurements": "This method missed its check: for six elements, differences between mean shifts were 0.32 V off, where 0.25 was allowed and predicting no change gives 0.44. That supports a large change's direction, and not its size. The other quantities are unchecked. No measured shift was compared for B. No measured shift was compared for Zr.", "limits": "There is no silicon channel, gate metal or fixed charge, and the layer was put at the interface by hand. The potentials have no explicit long-range electrostatics. PET-MAD's energies favour large dipoles more than r²SCAN's do, so it probably exaggerates differences between layers. The slab's free faces can set its gap. The melt's height is fixed by an assumed volume for each oxide, which the added thickness mostly repeats.", "note": "This is one small glass. Its step scatters from glass to glass by 0.6 to 1.2 V, depending on the layer, so only the mean of many is a prediction. A state's shares are as the DFT code divides it among the atoms, and another division would give other shares.", "zero_of_the_shifts": "The blank only adds HfO₂ to HfO₂, which should shift nothing, yet its vacuum step lies 0.26 ± 0.05 V from that of the stack with no layer, for an unknown cause. So the zero of these shifts is unsure by about that much, and those from the blank were mostly more negative than the measured ones. This layer's mean shift is negative from the blank and positive from the stack with no layer, so the calculation doesn't show which way it moves a threshold.", "threshold_shift_of_all_cells_V": {"mean": -0.126, "standard_error": 0.064, "cells": 127, "mean_from_the_stack_with_no_layer": 0.138}, "r2SCAN": {"vacuum_step_hafnia_less_silica_eV": -1.757, "slab_gap_eV": 3.903, "highest_filled_state_shares": {"Si": 0.0, "O": 0.94, "Hf": 0.04, "B": 0.01, "Zr": 0.0}, "lowest_empty_state_shares": {"Si": 0.0, "O": 0.38, "Hf": 0.58, "B": 0.02, "Zr": 0.01}, "threshold_shift_V": 0.352, "largest_force_left_eV_per_angstrom": 0.116, "dopants": {"B": {"effective_coordination_number": 2.95, "oxygen_bond_angstrom": 1.375, "share_of_its_oxygens_on_Si": 0.18, "share_of_its_oxygens_on_Hf": 0.73}, "Zr": {"effective_coordination_number": 4.92, "oxygen_bond_angstrom": 2.054, "share_of_its_oxygens_on_Si": 0.2, "share_of_its_oxygens_on_Hf": 0.75}}, "Si_O_Si_bridges": 43, "oxygens_on_one_Si": 10, "O_O_bonds": 0}, "structure_from_the_learned_potentials": {"cell_angstrom": [10.5, 10.5, 29.0], "elements": "Si O Si O O Si Si O Si O O O O Si O Si O O O O Si O Si O O Si Si Si O O O O Si O O Si O O O Si O O O Si O Si O O O O O O O Si Si O O O O O O O Si Si Si O Si O O Si O O O Hf O O O Hf Hf O Hf O O O O O O O O O O Hf O O O Hf O O O Hf O O O O O Hf O O O Hf O Hf O Hf Hf O Hf O O O O O Hf Hf O Hf Hf O O O Hf O Hf Hf O O Hf O O O Hf O Hf Hf O B O O O O B Zr O O O O Zr O O B Zr Zr O B O O", "tags": "0000110001101111111110100001111010101101010011010100110011100000000011001221112122121221222111111121221122212212212212111222111122122112212221111111111111111111111111", "positions_angstrom": [[4.75, 7.036, 8.658], [2.42, 5.132, 5.912], [0.911, 1.338, 6.177], [9.968, 1.146, 5.408], [6.933, 1.63, 14.206], [7.44, 5.738, 9.325], [4.015, 5.354, 6.289], [6.361, 6.863, 8.868], [9.177, 10.267, 5.841], [10.126, 8.298, 9.58], [5.246, 0.593, 12.345], [8.077, 5.046, 8.01], [0.757, 2.373, 12.452], [4.179, 0.473, 11.135], [6.752, 4.633, 10.272], [9.066, 7.86, 10.693], [2.802, 4.54, 10.513], [7.845, 8.896, 10.911], [4.645, 0.828, 9.616], [2.134, 8.673, 9.545], [1.611, 4.65, 9.442], [4.184, 5.686, 7.898], [3.055, 8.181, 10.774], [8.884, 2.545, 8.122], [4.571, 6.675, 5.501], [6.017, 2.934, 6.264], [1.333, 4.062, 6.505], [6.449, 1.567, 12.736], [2.438, 7.308, 11.962], [7.579, 4.899, 12.919], [3.873, 9.418, 11.289], [9.097, 10.41, 7.481], [10.344, 3.45, 11.645], [2.568, 8.235, 5.52], [2.867, 1.327, 11.505], [8.727, 3.839, 7.149], [7.774, 0.739, 12.034], [7.126, 1.363, 9.65], [7.56, 3.459, 6.06], [8.927, 4.744, 13.77], [10.188, 4.301, 6.512], [6.076, 2.944, 12.01], [1.618, 2.688, 5.671], [0.97, 7.788, 8.873], [1.254, 6.21, 9.1], [8.345, 1.442, 10.674], [4.386, 8.223, 7.597], [8.869, 2.844, 11.292], [6.209, 0.022, 7.516], [9.637, 0.788, 9.936], [0.701, 8.116, 7.338], [10.209, 9.089, 5.32], [0.367, 3.938, 10.206], [2.013, 1.424, 12.885], [6.171, 10.5, 5.886], [0.667, 1.459, 7.776], [8.591, 6.383, 10.246], [5.215, 5.466, 12.224], [4.116, 7.124, 10.115], [5.818, 1.536, 5.425], [7.659, 10.104, 5.31], [1.819, 3.884, 8.027], [4.148, 8.184, 5.975], [5.887, 1.155, 8.626], [1.2, 8.951, 6.034], [4.926, 4.071, 5.872], [9.696, 1.158, 8.366], [5.078, 9.391, 5.385], [10.135, 4.673, 12.683], [6.442, 4.514, 11.858], [1.77, 10.483, 6.046], [5.759, 2.565, 7.835], [9.162, 9.401, 18.038], [4.257, 2.509, 23.265], [0.256, 9.513, 21.677], [6.597, 4.111, 20.008], [6.58, 0.955, 19.926], [5.222, 9.368, 19.602], [6.923, 7.759, 22.162], [10.416, 1.127, 16.208], [4.259, 6.008, 23.264], [3.114, 0.76, 23.687], [6.656, 7.728, 20.088], [5.556, 7.758, 23.635], [9.193, 5.881, 17.869], [0.259, 6.011, 21.677], [5.507, 9.512, 21.679], [6.056, 2.914, 17.665], [0.304, 4.259, 23.632], [8.033, 2.509, 21.874], [8.035, 6.01, 21.872], [2.451, 4.297, 18.163], [4.19, 7.736, 19.238], [3.018, 2.077, 14.023], [1.279, 2.621, 18.106], [5.267, 6.131, 19.599], [8.794, 2.546, 18.19], [1.36, 9.752, 17.855], [8.363, 4.26, 23.685], [0.107, 6.077, 19.606], [5.504, 2.511, 21.678], [3.115, 7.76, 23.686], [1.243, 5.938, 17.883], [9.491, 0.697, 19.802], [0.254, 2.508, 21.674], [9.508, 2.508, 23.261], [3.112, 4.26, 23.69], [9.4, 10.359, 14.2], [5.554, 4.258, 23.634], [9.511, 9.509, 23.265], [6.591, 6.012, 18.106], [9.508, 6.008, 23.262], [0.307, 0.761, 23.634], [5.201, 2.52, 19.566], [1.672, 4.26, 22.161], [2.785, 9.51, 21.875], [0.16, 9.413, 19.495], [5.507, 6.009, 21.677], [8.281, 7.62, 16.247], [9.331, 4.34, 19.877], [1.388, 4.319, 20.025], [8.365, 0.762, 23.689], [4.259, 9.51, 23.264], [6.922, 0.76, 22.163], [4.086, 4.482, 19.39], [7.9, 7.754, 18.27], [3.298, 5.536, 12.133], [2.754, 0.753, 16.032], [2.782, 2.51, 21.876], [2.786, 6.009, 21.875], [2.397, 0.877, 18.177], [5.555, 0.761, 23.636], [1.671, 0.759, 22.16], [10.467, 6.478, 16.253], [1.323, 7.751, 20.077], [8.034, 9.51, 21.881], [1.673, 7.76, 22.161], [6.556, 9.367, 18.156], [8.364, 7.757, 23.688], [0.306, 7.761, 23.633], [6.921, 4.26, 22.161], [7.554, 0.857, 16.521], [8.725, 1.557, 15.185], [10.379, 2.521, 19.608], [1.542, 0.039, 13.532], [3.444, 1.664, 15.248], [9.332, 7.671, 19.722], [8.938, 3.551, 14.836], [9.709, 7.963, 12.204], [4.11, 0.547, 19.279], [8.102, 7.251, 14.969], [7.91, 4.317, 18.43], [1.459, 0.794, 20.015], [0.605, 8.175, 15.653], [7.402, 7.894, 14.031], [0.943, 5.154, 15.249], [8.346, 9.219, 12.881], [2.836, 4.903, 13.889], [2.985, 4.541, 16.253], [4.9, 2.58, 16.966], [7.98, 0.528, 18.349], [0.815, 10.139, 15.372], [4.658, 2.203, 15.707], [2.28, 4.856, 15.124], [8.985, 6.147, 14.668], [3.819, 2.535, 17.878]]}, "structure_after_r2SCAN": {"cell_angstrom": [10.5, 10.5, 29.0], "elements": "Si O Si O O Si Si O Si O O O O Si O Si O O O O Si O Si O O Si Si Si O O O O Si O O Si O O O Si O O O Si O Si O O O O O O O Si Si O O O O O O O Si Si Si O Si O O Si O O O Hf O O O Hf Hf O Hf O O O O O O O O O O Hf O O O Hf O O O Hf O O O O O Hf O O O Hf O Hf O Hf Hf O Hf O O O O O Hf Hf O Hf Hf O O O Hf O Hf Hf O O Hf O O O Hf O Hf Hf O B O O O O B Zr O O O O Zr O O B Zr Zr O B O O", "tags": "0000110001101111111110100001111010101101010011010100110011100000000011001221112122121221222111111121221122212212212212111222111122122112212221111111111111111111111111", "positions_angstrom": [[4.75, 7.036, 8.658], [2.42, 5.132, 5.912], [0.911, 1.338, 6.177], [9.968, 1.146, 5.408], [6.758, 1.091, 14.215], [7.415, 5.723, 9.334], [4.015, 5.354, 6.289], [6.361, 6.863, 8.868], [9.177, 10.267, 5.841], [10.16, 8.264, 9.67], [5.263, 0.673, 12.104], [8.077, 5.046, 8.01], [0.759, 2.582, 12.442], [4.082, 0.529, 11.041], [6.651, 4.652, 10.292], [9.031, 7.866, 10.741], [2.73, 4.557, 10.557], [7.834, 8.945, 10.918], [4.563, 0.828, 9.518], [2.15, 8.69, 9.482], [1.589, 4.671, 9.429], [4.184, 5.686, 7.898], [3.032, 8.213, 10.742], [8.884, 2.545, 8.122], [4.571, 6.675, 5.501], [6.017, 2.934, 6.264], [1.333, 4.062, 6.505], [6.442, 1.505, 12.741], [2.362, 7.338, 11.903], [7.498, 5.274, 12.787], [3.734, 9.497, 11.31], [9.097, 10.41, 7.481], [10.281, 3.601, 11.638], [2.568, 8.235, 5.52], [2.826, 1.426, 11.505], [8.727, 3.839, 7.149], [7.847, 0.832, 12.049], [7.073, 1.394, 9.702], [7.56, 3.459, 6.06], [8.77, 4.932, 13.698], [10.188, 4.301, 6.512], [6.243, 3.028, 12.307], [1.618, 2.688, 5.671], [0.97, 7.788, 8.873], [1.291, 6.221, 9.048], [8.344, 1.525, 10.659], [4.386, 8.223, 7.597], [8.841, 2.945, 11.252], [6.209, 0.022, 7.516], [9.62, 0.83, 9.943], [0.701, 8.116, 7.338], [10.209, 9.089, 5.32], [0.287, 4.066, 10.183], [1.983, 1.594, 12.891], [6.171, 10.5, 5.886], [0.667, 1.459, 7.776], [8.547, 6.398, 10.257], [5.024, 5.368, 12.28], [4.14, 7.191, 10.122], [5.818, 1.536, 5.425], [7.659, 10.104, 5.31], [1.819, 3.884, 8.027], [4.148, 8.184, 5.975], [5.887, 1.155, 8.626], [1.2, 8.951, 6.034], [4.926, 4.071, 5.872], [9.696, 1.158, 8.366], [5.078, 9.391, 5.385], [10.03, 4.836, 12.667], [6.362, 4.589, 11.89], [1.77, 10.483, 6.046], [5.759, 2.565, 7.835], [8.87, 9.825, 18.089], [3.922, 2.933, 23.378], [-0.078, 9.936, 21.79], [6.272, 4.539, 20.142], [6.276, 1.373, 20.037], [4.952, 9.777, 19.692], [6.588, 8.183, 22.275], [10.237, 1.406, 16.135], [3.925, 6.431, 23.377], [2.779, 1.183, 23.8], [6.368, 8.157, 20.187], [5.221, 8.181, 23.748], [8.934, 6.242, 18.006], [-0.076, 6.435, 21.789], [5.172, 9.935, 21.791], [5.786, 3.312, 17.816], [-0.031, 4.682, 23.744], [7.698, 2.933, 21.986], [7.7, 6.433, 21.984], [2.166, 4.674, 18.245], [3.918, 8.156, 19.324], [2.999, 2.254, 14.016], [0.985, 3.008, 18.189], [4.985, 6.551, 19.7], [8.551, 2.979, 18.344], [1.07, 10.153, 17.942], [8.028, 4.683, 23.797], [-0.182, 6.476, 19.711], [5.17, 2.934, 21.791], [2.78, 8.184, 23.799], [0.97, 6.302, 17.988], [9.189, 1.094, 19.901], [-0.081, 2.932, 21.787], [9.174, 2.932, 23.374], [2.778, 4.684, 23.802], [9.314, 10.376, 14.288], [5.22, 4.682, 23.747], [9.177, 9.932, 23.378], [6.322, 6.43, 18.224], [9.173, 6.432, 23.375], [-0.028, 1.184, 23.747], [4.89, 2.922, 19.688], [1.337, 4.683, 22.274], [2.45, 9.934, 21.987], [-0.144, 9.826, 19.574], [5.173, 6.432, 21.79], [8.118, 7.854, 16.278], [9.026, 4.758, 20.056], [1.087, 4.71, 20.127], [8.031, 1.185, 23.802], [3.924, 9.933, 23.376], [6.587, 1.183, 22.276], [3.792, 4.906, 19.466], [7.632, 8.166, 18.312], [3.122, 5.551, 12.204], [2.563, 1.111, 16.115], [2.448, 2.934, 21.989], [2.451, 6.432, 21.988], [2.11, 1.273, 18.248], [5.22, 1.185, 23.749], [1.337, 1.182, 22.272], [10.214, 6.748, 16.353], [1.004, 8.165, 20.185], [7.699, 9.933, 21.994], [1.339, 8.183, 22.273], [6.287, 9.785, 18.234], [8.03, 8.18, 23.801], [-0.029, 8.184, 23.746], [6.586, 4.683, 22.273], [7.378, 1.427, 16.632], [8.529, 1.656, 15.132], [10.104, 2.932, 19.721], [1.452, 0.252, 13.585], [3.314, 1.953, 15.314], [9.03, 8.082, 19.776], [8.618, 3.569, 14.529], [9.595, 7.963, 12.291], [3.81, 0.945, 19.383], [7.908, 7.391, 15.019], [7.632, 4.725, 18.6], [1.163, 1.218, 20.107], [0.466, 8.394, 15.773], [7.234, 8.011, 14.052], [0.621, 5.338, 15.37], [8.257, 9.288, 12.906], [2.494, 5.063, 13.958], [2.713, 4.878, 16.338], [4.656, 2.955, 17.086], [7.696, 0.96, 18.444], [0.671, 10.364, 15.41], [4.489, 2.55, 15.821], [1.964, 5.088, 15.209], [8.732, 6.219, 14.79], [3.548, 2.92, 17.961]]}, "run_times": ["melt and quench of 2 cells with the learned potential PET-MAD, 64 runs (166 atoms): 2,030 to 6,661 s each on 4 vCPUs (AMD EPYC, Intel Xeon).", "r²SCAN relaxation, 127 runs (166 atoms): 93 to 760 s each on 16 vCPUs (AMD EPYC, Intel Xeon).", "HSE06 single point, 4 runs (166 atoms): 392 to 608 s each on 16 vCPUs (AMD EPYC)."]}